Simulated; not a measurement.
{"formula": "La6In2O", "space_group": "Fm-3m", "property": "plasma frequency and Fermi velocity", "method": {"name": "r²SCAN", "program": "The DFT code and BoltzTraP2 26.3.1", "known_error": "In our tests on 28 metals, its plasma frequencies missed the measured ones by 13% in the median and were mostly too high, most of all in the magnets Fe and FeSn, at 1.7 and 2.6 times the measured."}, "notes": ["BoltzTraP2 interpolated the bands from 231 irreducible k-points. The sums over the Fermi surface are at 300 K, without spin–orbit coupling. The plasma frequency is Drude's, unscreened. All electrons are taken to have one mean free path λ, which isn't calculated. Correlations that make electrons heavier are left out.", "These are the figures of the magnetic order that is given, and can change much with that order."], "caution": "The crystal's structure or ground state is in some doubt; see the notes after the results.", "values": {"plasma_frequency_eV": 2.45, "resistivity_times_mean_free_path_1e-16_ohm_m2": 27.3}, "structure": {"cell": {"a": 10.27}, "sites": [["La", "24e", 0.2466, 0, 0], ["In", "8c", 0.25, 0.25, 0.25], ["O", "4a", 0, 0, 0]], "relaxed_in": "r²SCAN", "starting_structure": "a calculated one from the Alexandria database"}, "ground_state": {"method": "r²SCAN", "program": "dft", "energy_above_hull_meV_per_atom": 93, "magnetic_order": "antiferromagnetic"}, "notes_on_the_results": {"notes": ["On their own k-mesh, these sums have 0.74 states per eV and atom at the Fermi level.", "The remaining notes are on the crystal's structure and ground state.", "Only some starts reach its moments, and DFT often gives such a metal moments that the real one lacks, so this one's may not be real."]}, "run_times": {"this_property": ["r²SCAN single point with band energies, 5 runs (9 atoms, 7×7×7 k-mesh, spin-polarised): from 65 s (bands at 44 k-points) to 1.9 min (bands at 231 k-points) on 16 vCPUs (AMD EPYC), summing to 7.3 min.", "BoltzTraP2, band interpolation and Boltzmann transport, 3 runs (9 atoms, 14 bands): from 5 s (44 irreducible k-points) to 5 s (231 irreducible k-points) on 4 vCPUs (AMD EPYC), summing to 15 s.", "Together these used 2.0 vCPU-hours."]}}